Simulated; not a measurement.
{"formula": "Sr2LaCu2GaO7", "space_group": "Ima2", "property": "phonon spectrum", "method": {"name": "harmonic phonons by finite displacements in r²SCAN", "program": "The DFT code for the forces and phonopy 4.13 for the interpolation, with our own scripts for the force constants and sums", "known_error": "In our tests of r²SCAN on magnetic insulators, mostly with a U, the highest optical frequency at Γ, without any longitudinal shift, was typically 1% from the measured one and at worst 35% (17 crystals), and the entropy, which lacks the spins' part, up to 22% too low (4)."}, "notes": ["The force constants are from frozen waves at 5 distinct wavevectors, on a superlattice that is at least 10 Å across.", "The LO–TO splitting is from Born charges and ε∞ found by perturbation theory with PBEsol+U, on the crystal as relaxed in PBEsol+U, with a U of 7 eV on Cu, so the longitudinal modes and the highest frequency are less sure than the rest.", "The optical frequencies at Γ are without the shift of the longitudinal modes.", "The sums over the modes are given whether or not the crystal survives to each temperature, and leave out anharmonicity, thermal expansion and the spins' part.", "An instability between the calculated wavevectors could be missed, as could a weak one to a uniform strain.", "The Debye temperature is that of a Debye spectrum with the same mean frequency, and can lie far from the usual one, which rests on the sound waves.", "The dispersion's lines are in the reciprocal axes of the conventional cell, and run from Γ up to the wave that doubles the primitive cell. A point with * is interpolated, which is least sure for the lowest branches, and can make a real mode imaginary. At ζ = 0 the longitudinal modes have their shift for that direction.", "Wavevectors q are in the reciprocal axes of the conventional cell. After ≡ comes the shortest equivalent one.", "The remaining notes are on the crystal's structure and ground state.", "r²SCAN can choose the wrong magnetic order, or give one to a crystal that really has none."], "caution": "The crystal's structure or ground state is in some doubt; see the notes after the results.", "values": {"has_imaginary_modes": false, "highest_frequency_cm-1": 711, "optical_frequencies_at_gamma_cm-1": [76, 80, 81, 83, 106, 110, 122, 123, 124, 125, 125, 138, 144, 145, 147, 147, 149, 149, 151, 156, 156, 160, 162, 167, 174, 174, 175, 188, 195, 205, 207, 213, 221, 228, 235, 242, 244, 254, 260, 266, 278, 279, 281, 282, 292, 296, 298, 313, 326, 327, 327, 340, 352, 361, 381, 385, 386, 394, 412, 425, 442, 458, 502, 531, 533, 534, 538, 553, 565, 582, 594, 637, 656, 662, 684], "highest_longitudinal_frequency_at_gamma_cm-1": 706, "frequencies_at_zone_boundary_cm-1": {"q = (0, 0, 1) ≡ (1, 0, 0)": [37, 41, 47, 48, 70, 87, 91, 97, 105, 114, 123, 123, 126, 131, 137, 141, 146, 147, 147, 149, 149, 149, 156, 156, 161, 162, 168, 171, 172, 188, 190, 196, 208, 212, 217, 220, 230, 236, 240, 259, 260, 264, 266, 269, 273, 285, 290, 290, 291, 296, 314, 327, 327, 340, 351, 361, 381, 386, 386, 390, 421, 424, 427, 437, 464, 502, 533, 533, 534, 536, 553, 562, 585, 594, 637, 656, 684, 711], "q = (1/2, 1/2, 0)": [44, 67, 81, 88, 91, 94, 101, 102, 106, 112, 113, 113, 119, 120, 130, 132, 135, 145, 146, 151, 155, 159, 163, 165, 170, 171, 179, 187, 187, 193, 206, 212, 216, 220, 226, 226, 234, 234, 237, 239, 252, 254, 264, 274, 276, 280, 282, 291, 292, 301, 309, 311, 320, 320, 334, 356, 384, 391, 392, 411, 425, 425, 439, 456, 456, 464, 469, 475, 557, 563, 564, 578, 594, 599, 639, 652, 655, 691], "q = (0, 1/2, 1/2)": [74, 76, 76, 81, 90, 95, 97, 99, 103, 103, 106, 108, 119, 124, 129, 130, 133, 141, 142, 144, 157, 162, 178, 179, 183, 184, 187, 188, 189, 190, 191, 195, 215, 233, 239, 246, 251, 254, 259, 261, 263, 264, 265, 276, 284, 295, 298, 300, 312, 316, 316, 330, 333, 345, 345, 351, 358, 368, 418, 427, 436, 447, 451, 455, 488, 488, 491, 492, 525, 525, 528, 528, 577, 578, 641, 642, 681, 682], "q = (1/2, 0, 1/2)": [78, 78, 84, 84, 93, 93, 102, 102, 109, 109, 118, 118, 122, 122, 135, 135, 141, 141, 148, 148, 157, 157, 168, 168, 170, 170, 182, 182, 192, 192, 210, 210, 222, 222, 230, 230, 236, 236, 239, 239, 258, 258, 271, 271, 278, 278, 294, 294, 304, 304, 306, 306, 315, 315, 342, 342, 388, 388, 424, 424, 439, 439, 440, 440, 442, 442, 463, 463, 553, 553, 564, 564, 588, 588, 645, 645, 682, 682]}, "dispersion_cm-1": {"(ζ, 0, 0)": {"ζ = 0": [0, 0, 0, 77, 80, 81, 83, 106, 110, 122, 123, 124, 125, 125, 138, 144, 145, 147, 147, 149, 149, 151, 156, 156, 160, 162, 167, 174, 175, 184, 188, 196, 205, 207, 213, 228, 235, 240, 242, 245, 254, 260, 266, 279, 279, 281, 282, 292, 296, 298, 313, 326, 327, 340, 351, 361, 381, 385, 386, 394, 412, 425, 435, 442, 462, 502, 531, 533, 534, 538, 553, 565, 582, 594, 637, 656, 684, 706], "ζ = 1/2*": [21, 22, 40, 63, 64, 91, 91, 104, 110, 112, 123, 123, 126, 130, 137, 141, 145, 147, 148, 149, 149, 150, 156, 157, 160, 163, 165, 173, 174, 187, 188, 196, 207, 211, 213, 222, 234, 237, 242, 251, 259, 260, 266, 275, 276, 284, 284, 292, 295, 296, 314, 326, 327, 340, 351, 361, 381, 386, 386, 392, 416, 424, 432, 440, 463, 502, 531, 533, 534, 537, 553, 563, 584, 594, 637, 656, 684, 709], "ζ = 1": [37, 41, 47, 48, 70, 87, 91, 97, 105, 114, 123, 123, 126, 131, 137, 141, 146, 147, 147, 149, 149, 149, 156, 156, 161, 162, 168, 171, 172, 188, 190, 196, 208, 212, 217, 220, 230, 236, 240, 259, 260, 264, 266, 269, 273, 285, 290, 290, 291, 296, 314, 327, 327, 340, 351, 361, 381, 386, 386, 390, 421, 424, 427, 437, 464, 502, 533, 533, 534, 536, 553, 562, 585, 594, 637, 656, 684, 711]}, "(0, ζ, 0)": {"ζ = 0": [0, 0, 0, 76, 80, 81, 83, 106, 110, 122, 123, 124, 125, 125, 138, 144, 146, 147, 147, 149, 149, 151, 156, 159, 161, 162, 167, 174, 174, 181, 193, 195, 205, 207, 213, 221, 228, 235, 242, 244, 254, 266, 272, 278, 279, 281, 282, 293, 296, 298, 313, 326, 327, 327, 352, 361, 381, 385, 385, 386, 394, 420, 425, 447, 458, 502, 533, 534, 538, 547, 565, 568, 594, 614, 637, 656, 662, 684], "ζ = 1/2*": [44, 67, 83, 88, 91, 94, 96, 105, 108, 110, 114, 114, 119, 120, 126, 131, 137, 143, 148, 152, 155, 160, 162, 165, 170, 170, 179, 187, 187, 193, 206, 212, 215, 224, 226, 228, 229, 235, 235, 243, 251, 254, 264, 274, 276, 280, 282, 291, 292, 302, 308, 311, 318, 326, 330, 357, 384, 385, 399, 408, 425, 425, 440, 456, 456, 462, 472, 474, 557, 562, 565, 577, 594, 599, 639, 652, 655, 691], "ζ = 1": [37, 41, 47, 48, 70, 87, 91, 97, 105, 114, 123, 123, 126, 131, 137, 141, 146, 147, 147, 149, 149, 149, 156, 156, 161, 162, 168, 171, 172, 188, 190, 196, 208, 212, 217, 220, 230, 236, 240, 259, 260, 264, 266, 269, 273, 285, 290, 290, 291, 296, 314, 327, 327, 340, 351, 361, 381, 386, 386, 390, 421, 424, 427, 437, 464, 502, 533, 533, 534, 536, 553, 562, 585, 594, 637, 656, 684, 711]}, "(0, 0, ζ)": {"ζ = 0": [0, 0, 0, 76, 80, 82, 83, 110, 112, 122, 123, 124, 125, 129, 138, 144, 145, 147, 147, 149, 149, 151, 156, 160, 161, 162, 168, 174, 175, 184, 188, 195, 205, 207, 213, 221, 228, 242, 244, 251, 254, 260, 266, 278, 279, 281, 282, 292, 296, 298, 313, 326, 327, 340, 352, 360, 361, 385, 386, 394, 403, 412, 425, 442, 458, 502, 531, 533, 538, 553, 565, 570, 582, 617, 637, 658, 662, 684], "ζ = 1/2*": [76, 80, 81, 87, 93, 94, 100, 104, 107, 112, 116, 119, 120, 122, 135, 139, 139, 140, 146, 153, 153, 158, 166, 168, 170, 173, 180, 185, 188, 195, 210, 211, 219, 227, 229, 231, 234, 237, 237, 242, 253, 262, 273, 273, 275, 279, 291, 298, 300, 306, 306, 306, 310, 327, 328, 349, 384, 393, 420, 430, 436, 439, 440, 441, 441, 444, 463, 464, 552, 554, 561, 566, 585, 591, 643, 646, 681, 682], "ζ = 1": [37, 41, 47, 48, 70, 87, 91, 97, 105, 114, 123, 123, 126, 131, 137, 141, 146, 147, 147, 149, 149, 149, 156, 156, 161, 162, 168, 171, 172, 188, 190, 196, 208, 212, 217, 220, 230, 236, 240, 259, 260, 264, 266, 269, 273, 285, 290, 290, 291, 296, 314, 327, 327, 340, 351, 361, 381, 386, 386, 390, 421, 424, 427, 437, 464, 502, 533, 533, 534, 536, 553, 562, 585, 594, 637, 656, 684, 711]}}, "density_of_states": {"bin_width_cm-1": 40, "percent_of_modes": [0, 4, 12, 13, 11, 8, 11, 9, 5, 4, 5, 4, 2, 4, 4, 1, 3, 2]}, "mean_frequency_cm-1": 285, "mean_frequency_by_element_cm-1": {"Sr": 134, "La": 141, "Cu": 214, "Ga": 247, "O": 375}, "debye_temperature_of_the_mean_frequency_K": 547, "widest_gap_cm-1": 20, "branch_groups": [{"branches": 74, "range_cm-1": [0, 617], "kinetic_energy_percent": {"O": 52, "Cu": 16, "Sr": 16}}, {"branches": 4, "range_cm-1": [637, 711], "kinetic_energy_percent": {"O": 89, "Ga": 10}}], "zero_point_energy_meV_per_atom": 53.0, "vibrational_free_energy_meV_per_atom": {"50 K": 53, "100 K": 51, "200 K": 39, "298 K": 18, "600 K": -83, "1000 K": -275}, "vibrational_entropy_J_per_K_mol_atoms": {"50 K": 1.7, "100 K": 6.4, "200 K": 16.1, "298 K": 23.8, "600 K": 39.6, "1000 K": 51.9}, "isochoric_heat_capacity_J_per_K_mol_atoms": {"50 K": 3.9, "100 K": 10.3, "200 K": 17.6, "298 K": 20.8, "600 K": 23.7, "1000 K": 24.5}, "isochoric_specific_heat_at_298_K_J_per_g_K": 0.434, "mean_on_site_force_constant_N_per_m": {"Sr": 112, "La": 189, "Cu": 206, "Ga": 356, "O": 155}, "rms_displacement_along_one_axis_at_298_K_Å": {"Sr": 0.088, "La": 0.067, "Cu": 0.072, "Ga": 0.073, "O": 0.091}, "rms_displacement_along_one_axis_at_0_K_Å": {"Sr": 0.041, "La": 0.032, "Cu": 0.039, "Ga": 0.038, "O": 0.06}, "rms_displacement_by_axis_at_298_K_Å": {"Sr": {"a": 0.076, "b": 0.093, "c": 0.093}, "La": {"a": 0.07, "b": 0.066, "c": 0.065}, "Cu": {"a": 0.089, "b": 0.062, "c": 0.061}, "Ga": {"a": 0.065, "b": 0.078, "c": 0.076}, "O": {"a": 0.093, "b": 0.09, "c": 0.09}}}, "structure": {"cell": {"a": 23.091, "b": 5.568, "c": 5.45}, "sites": [["Sr", "8c", 0.1532, 0.0179, 0], ["La", "4a", 0, 0, 0.0038], ["Cu", "8c", 0.078, 0.5012, 0.0041], ["Ga", "4b", 0.25, 0.5707, 0.9656], ["O", "4b", 0.25, 0.6263, 0.6219], ["O", "8c", 0.0679, 0.2481, 0.2528], ["O", "8c", 0.071, 0.7502, 0.7547], ["O", "8c", 0.1777, 0.0481, 0.5291]], "relaxed_in": "r²SCAN", "starting_structure": "a calculated one from the Materials Project"}, "ground_state": {"method": "r²SCAN", "program": "dft", "energy_above_hull_meV_per_atom": 0, "magnetic_order": "antiferromagnetic"}, "notes_on_the_results": {"notes": ["The zone's boundary is listed only where a wave doubles the cell. The softest mode there has 37% of its kinetic energy on La, 26% on Cu, 23% on Sr and 14% on O, and moves the atoms mostly along c. La moves furthest.", "The forces are those of its calculated antiferromagnetic order at 0 K.", "The remaining notes are on the crystal's structure and ground state.", "Without a U, the gap in r²SCAN of a compound with moments on an open d shell can be several times too narrow."]}, "run_times": {"this_property": ["r²SCAN single point, 161 runs (spin-polarised): from 69 s (26 atoms, 200 k-points) to 5.8 min (52 atoms, 100 k-points) on 16 vCPUs (AMD EPYC), summing to 11 h.", "r²SCAN single point, 22 runs (spin-polarised): from 92 s (26 atoms, 200 k-points) to 5.5 min (52 atoms, 100 k-points) on 16 vCPUs, summing to 80 min.", "PBEsol+U single point (26 atoms, 25 k-points, spin-polarised): 52 s on 4 vCPUs (AMD EPYC).", "PBEsol+U search for the lowest filling of the orbitals (26 atoms, 9 k-points, spin-polarised, light settings): 40 s on 4 vCPUs (AMD EPYC).", "PBEsol+U single point (26 atoms, 25 k-points, spin-polarised): 43 s on 4 vCPUs (AMD EPYC).", "PBEsol+U single point, 2 runs (26 atoms, spin-polarised): 50 s (147 k-points) and 59 s (192 k-points) on 16 vCPUs (AMD EPYC).", "PBEsol+U relaxation (26 atoms, 64 k-points, spin-polarised, 8 steps): 75 s on 16 vCPUs (AMD EPYC).", "PBEsol+U single point with band energies, 2 runs (26 atoms, 147 k-points, spin-polarised): 79 s (bands at 55 k-points) and 1.9 min (bands at 124 k-points) on 16 vCPUs (AMD EPYC).", "PBEsol+U DFPT permittivity and Born charges with their ground state (26 atoms, 64 k-points, further k-points of its own for the field's response, spin-polarised): 4.3 min on 16 vCPUs (AMD EPYC).", "phonopy, phonon spectrum and thermal properties from given force constants (26 atoms): 10 s on 4 vCPUs (AMD EPYC).", "phonopy, phonon density of states from given force constants (26 atoms): 6 s on 4 vCPUs (AMD EPYC).", "phonopy, phonon dispersion from given force constants (26 atoms): 2 s on 4 vCPUs (AMD EPYC).", "Together these used 197 vCPU-hours."]}}